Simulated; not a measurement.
{"series": "Fluorite oxides with 4 Al on cation sites and 2 anion vacancies, in a cell of 32 formula units, stress-free", "what_changes": "the host", "about": "These values are gathered from the members' own records, and the series may have further members that aren't given here. A pair of members is compared in the methods that have both. The methods disagree on it if two put it in opposite orders, each by more than any stated margin, and it's otherwise too close to tell if one is within that margin. Signs are counted likewise. A percentage is null where the mean size is within the margin. Agreement between methods doesn't show that they're right.", "quantities": [{"quantity": "the monoclinic (P2₁/c) phase's energy over the polar phase's, in meV per formula unit"}, {"quantity": "the tetragonal (P4₂/nmc) phase's energy over the polar phase's, in meV per formula unit"}, {"quantity": "the polar phase's gap, in eV", "methods_and_checks": ["DFT, from structures that the learned potential PET-MAD proposed. Each semilocal functional has its own relaxations, and any other method is a single point on those of r²SCAN+rVV10. The gap counts a defect's level. The nearest checks against measurements follow. The HSE06 gap, against a film of Hf0.5Zr0.5O2: 6% too high on 1 value (mark 10%). This met our marks."], "members": [{"member": "Hf0.5Zr0.5O2", "note": "The polar phase isn't kept in r²SCAN and LDA. Its own record lists a doubt. The cell that is listed as the polar phase is strongly distorted, and lies 25% of the way to the tetragonal phase. Of two searches for the stress-free polar phase, before any neutral vacancy was added, the less distorted cell was kept, which lay 25% of the way to another phase or variant. The other, at 27%, was 28 meV per formula unit lower in r²SCAN+rVV10.", "r²SCAN+rVV10": 3.83, "PBEsol": 3.38, "HSE06": 4.94}, {"member": "HfO2", "note": "Its own record lists a doubt. Of two searches for the stress-free polar phase, before any neutral vacancy was added, the less distorted cell was kept, which lay 17% of the way to another phase or variant. The other, at 26%, was 27 meV per formula unit lower in r²SCAN+rVV10.", "r²SCAN+rVV10": 4.35, "r²SCAN": 4.43, "PBEsol": 3.87, "LDA": 3.81, "HSE06": 5.51}, {"member": "ZrO2", "note": "Its own record lists a doubt. The cell that is listed as the polar phase is strongly distorted, and lies 33% of the way to the tetragonal phase.", "r²SCAN+rVV10": 4.24, "r²SCAN": 4.28, "PBEsol": 3.76, "LDA": 3.75, "HSE06": 5.37}, {"member": "Hf0.75Zr0.25O2", "r²SCAN+rVV10": 4.32, "r²SCAN": 4.38, "PBEsol": 3.83, "LDA": 3.79, "HSE06": 5.46}, {"member": "Hf0.25Zr0.75O2", "note": "The polar phase isn't kept in r²SCAN. Its own record lists a doubt. Of two searches for the stress-free polar phase, before any neutral vacancy was added, the less distorted cell was kept, which lay 23% of the way to another phase or variant. The other, at 30%, was 29 meV per formula unit lower in r²SCAN+rVV10.", "r²SCAN+rVV10": 4.15, "PBEsol": 3.71, "LDA": 3.67, "HSE06": 5.27}], "agreement": {"margin": 0.03, "all methods": {"on_each_member's_sign": {"agree": 5, "disagree": 0}, "on_each_pair's_order": {"agree": 9, "disagree": 0, "too_close_to_tell": 1}}, "PBEsol against r²SCAN+rVV10": {"on_each_member's_sign": {"agree": 5, "disagree": 0}, "on_each_pair's_order": {"agree": 9, "disagree": 0, "too_close_to_tell": 1}, "mean_difference": -0.468, "mean_absolute_difference_as_percent_of_the_mean_size": 11.2, "mean_absolute_difference_in_changes_between_members_as_percent_of_their_mean_size": 10.7}, "HSE06 against r²SCAN+rVV10": {"on_each_member's_sign": {"agree": 5, "disagree": 0}, "on_each_pair's_order": {"agree": 9, "disagree": 0, "too_close_to_tell": 1}, "mean_difference": 1.13, "mean_absolute_difference_as_percent_of_the_mean_size": 27.1, "mean_absolute_difference_in_changes_between_members_as_percent_of_their_mean_size": 9.9}, "LDA against r²SCAN+rVV10": {"on_each_member's_sign": {"agree": 4, "disagree": 0}, "on_each_pair's_order": {"agree": 5, "disagree": 0, "too_close_to_tell": 1}, "mean_difference": -0.51, "mean_absolute_difference_as_percent_of_the_mean_size": 12.0, "mean_absolute_difference_in_changes_between_members_as_percent_of_their_mean_size": 32.4}, "r²SCAN against r²SCAN+rVV10": {"on_each_member's_sign": {"agree": 3, "disagree": 0}, "on_each_pair's_order": {"agree": 2, "disagree": 0, "too_close_to_tell": 1}, "mean_difference": 0.06, "mean_absolute_difference_as_percent_of_the_mean_size": 1.4, "mean_absolute_difference_in_changes_between_members_as_percent_of_their_mean_size": 36.4}}}, {"quantity": "the barrier to uniform reversal across the cation planes, in meV per formula unit"}, {"quantity": "the barrier on the lowest free path found, in meV per formula unit"}, {"quantity": "the polarisation that reverses across the cation planes, in μC/cm²", "methods_and_checks": ["DFT, from structures that the learned potential PET-MAD proposed. Each semilocal functional has its own relaxations, and any other method is a single point on those of r²SCAN+rVV10. The nearest checks against measurements follow, for r²SCAN+rVV10. The polarisation by the tetragonal route, against spontaneous ones inferred from Y-doped HfO2 films: 12% off on 3 values (mark 20%). This met our marks. That polarisation, against √3 times the remanent one of (111) HfO2 films with Ce, Y or Zr: 2.1 times as large on 5 values (mark 20%); the changes are 46% off; 2 of 2 go the right way. This missed our marks. A remanent value counts only the part of a film that is polar and switches."], "members": [{"member": "Hf0.5Zr0.5O2", "note": "No value, as the reversed state relaxed to a structure nearer to the tetragonal phase."}, {"member": "HfO2", "note": "Its own record lists a doubt. Of two searches for the stress-free polar phase, before any neutral vacancy was added, the less distorted cell was kept, which lay 17% of the way to another phase or variant. The other, at 26%, was 27 meV per formula unit lower in r²SCAN+rVV10.", "r²SCAN+rVV10": 83.2, "r²SCAN": 85.8, "PBEsol": 82.6, "LDA": 81.7}, {"member": "ZrO2", "note": "Its own record lists a doubt. The cell that is listed as the polar phase is strongly distorted, and lies 33% of the way to the tetragonal phase.", "r²SCAN": 81.3, "PBEsol": 79.0, "LDA": 79.2}, {"member": "Hf0.75Zr0.25O2", "note": "No value, as the reversed state distorted past our own limits for counting it as that phase, or changed its variant."}, {"member": "Hf0.25Zr0.75O2", "note": "No value, as the reversed state relaxed to a structure nearer to the tetragonal phase."}]}]}